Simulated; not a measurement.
{"formula": "MgCd4Te5", "space_group": "R3m", "property": "point defect", "of": {"defect": "Te vacancy", "site": ["Te", "3a", 0, 0, 0.5499]}, "method": {"name": "r²SCAN+rVV10 supercell at one k-point, searched from several starting structures in PBEsol, corrected for its size, and set against HSE06's band edges", "program": "VASP 6.6.1, with our DFT code for the band edges and the permittivity, and pydefect 0.10.1 for the correction", "known_error": "Seven anion vacancies' levels were 0.6 eV from measured ones on average; formation energies were 0.5 eV off for Schottky and Frenkel pairs, nearly all in halides, and a like calculation of neutral oxygen vacancies was 0.8 eV off."}, "notes": ["Only the nearest neighbours are listed, so longer bonds may be left out.", "The remaining notes are on the crystal's structure and ground state.", "The gap in r²SCAN+rVV10 is typically 20 to 30% too narrow, by our tests.", "With spin–orbit coupling a gap in r²SCAN+rVV10 is usually too narrow, so it needn't be nearer the real one than the gap without."], "caution": "Some of these results are doubtful; see the notes after them.", "structure": {"cell": {"a": 4.601, "c": 56.287}, "sites": [["Mg", "3a", 0, 0, 0], ["Cd", "3a", 0, 0, 0.1998], ["Cd", "3a", 0, 0, 0.3991], ["Cd", "3a", 0, 0, 0.6001], ["Cd", "3a", 0, 0, 0.7995], ["Te", "3a", 0, 0, 0.1496], ["Te", "3a", 0, 0, 0.3488], ["Te", "3a", 0, 0, 0.5499], ["Te", "3a", 0, 0, 0.7493], ["Te", "3a", 0, 0, 0.9504]], "relaxed_in": "r²SCAN+rVV10", "starting_structure": "a calculated one from the Alexandria database"}, "values": {"host_band_gap_eV": 1.78, "stable_charges": [2, 0, -2], "further_charges_may_be_stable": true, "transition_levels": [{"charges": "+2/0", "above_valence_band_eV": 0.76, "below_conduction_band_eV": 1.02}, {"charges": "0/-2", "above_valence_band_eV": 1.57, "below_conduction_band_eV": 0.21}], "formation_energy_with_fermi_level_at_valence_band_top_eV": {"+2": 0.15, "0": 1.67, "-1": 3.33, "-2": 4.81}, "formation_energy_with_fermi_level_in_mid_gap_eV": 1.67, "growth_for_these_energies": {"favours_the_defect": "most", "chemical_potentials_from_elements_at_0_K_eV": {"Te": -1.03}, "in_equilibrium_with": ["elemental Cd", "solid CdTe from the Materials Project"]}, "opposite_growth": {"chemical_potentials_from_elements_at_0_K_eV": {"Te": -0.09}, "in_equilibrium_with": ["solid MgTe from the Materials Project", "solid MgTe₂ from the Materials Project"], "adds_to_formation_energy_eV": 0.95}}, "ground_state": {"method": "r²SCAN+rVV10", "program": "our DFT code", "energy_above_hull_meV_per_atom": 1, "magnetic_order": "none"}, "notes_on_the_results": {"notes": ["Charges from +2 to −2 were calculated, in a supercell of 70 atoms whose images lie 12.2 Å apart. There, at one mean-value k-point, away from Γ, VASP relaxed 15 defect structures with PBEsol, and then, with r²SCAN+rVV10, the best at each charge that the defect held. A relaxation stops, often at its first step in the second functional, once it is predicted to gain under 4 meV more in the first or 8 meV in the second, and that gain is counted. One that runs out of steps may have up to 50 meV left. The size correction (after Kumagai and Oba) uses a static permittivity of 9.6 to 9.8 by axis. Of three sites it is on the one that is lowest at a charge of +2, by 0.03 and 0.47 eV in PBEsol. Its other charges were started only there, and on another site its levels may differ. Of the five sites that Te has, only three were calculated.", "Aligned by the mean electrostatic potential, HSE06's valence-band top lies 0.23 eV below r²SCAN+rVV10's, and its conduction-band bottom 0.16 eV above r²SCAN+rVV10's, whose gap is 1.39 eV with the supercell's settings. These values leave out spin–orbit coupling, which narrows the ground state's gap by 0.26 eV. Unless it is said below, a deep level stays put while those edges move, so its depth changes by that edge's shift.", "The level (+2/0) takes more than one electron at once (negative U), and there the charge +1 lies 0.50 eV higher with its electron self-trapped (and its self-interaction taken out). The level (0/−2) takes more than one electron at once, but there the charge −1 lies 0.09 eV higher, so near that a negative U isn't shown.", "At a charge of +2, its 4 nearest Cd (at first 2.82 Å away) move about 0.75 Å outwards. At a charge of 0, its 4 nearest Cd (at first 2.82 Å away) move by up to 0.7 Å outwards and 0.8 Å inwards. At a charge of −2, one Cd atom nearby moves 1.0 Å towards the site, and then has 1 Cd at 2.77 Å and 3 Te at 2.97 to 3.22 Å, while 3 other Cd atoms move 0.8 to 1.0 Å towards the site.", "These energies put the crystal 1 meV per atom above its competing phases of other formulas, which is within the functional's error, so it is taken as level with them, which narrows the chemical potentials' range or fixes them.", "The following capture's numbers are only for information, and aren't settled, since one of its two states is never stable. At a charge of +1 the defect can capture a hole from the valence-band top, which frees 1.26 eV. The atoms then move, by 15.1 amu^½ Å in mass-weighted distance, and give 0.95 eV to phonons, so the emission peaks at 0.30 eV. Of that relaxation, 0.07 eV is the correction for the cell's size, mostly for the ions' polarisation beyond it. The motion and its forces are only those within the cell. By the forces that set off that motion, the phonons' mean energy is 8 meV, and so the Huang–Rhys factor is 115. That makes the band 0.21 eV wide at half its height in the cold, and 0.53 eV at 300 K. The two states' parabolas cross 0.02 eV up, which is the classical barrier to capture without light. Any error in HSE06's gap passes into these energies. This capture is at the level (+2/+1), 1.26 eV above the valence-band top and 0.53 eV below the conduction-band bottom. That isn't among the levels above, since the state at a charge of +1 misses being stable by 0.50 eV where it comes nearest. In that state the electron traps itself. 37% of its orbital is on one Cd, with 28% in all on three Te nearby. The Cd's 3 bonds to Te, of 2.74 Å, lengthen by 0.18 Å. The Cd moves 1.20 Å relative to those neighbours.", "That near the conduction-band bottom, and at so high a charge, (0/−2) may not lie in the gap at all, given the error of the correction for the cell's size.", "With the Fermi level at the valence-band top, the formation energy is 1.41 eV at a charge of +1. By these runs that charge is never stable."]}, "run_times": {"this_property": ["Our DFT code, r²SCAN single point, 2 runs (10 atoms): 10 s (25 k-points) and 19 s (128 k-points) on 4 vCPUs (AMD EPYC).", "Our DFT code, r²SCAN single point with band energies, 3 runs (10 atoms): from 15 s (25 k-points, bands at 7 k-points) to 30 s (64 k-points, bands at 4 k-points) on 4 vCPUs, summing to 71 s.", "Our DFT code, HSE06 single point (10 atoms, 49 k-points): 62 s on 16 vCPUs (AMD EPYC).", "Our DFT code, r²SCAN DFPT Γ-point phonons, permittivity and Born charges with their ground state (10 atoms, 100 k-points, further k-points of its own for the field's response): 2.1 min on 16 vCPUs (AMD EPYC).", "pydefect, finite-size charge corrections, 22 runs: 2 to 4 s each on 4 vCPUs, summing to 50 s.", "Its runs, timed or not, include those on the perfect crystal, and any on an element, but not those behind its hull of competing phases."]}}